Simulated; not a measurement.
{"formula": "Sr4ZnIn3", "space_group": "P4/mmm", "property": "surface energy and work function", "of": {"face": "(1 0 0)", "terminations": ["half a plane of Sr, with ZnIn3 at 2.01 Å beneath it as cut", "half a plane of Sr, with ZnIn3 at 2.01 Å beneath it as cut"]}, "method": {"name": "r²SCAN on a slab", "program": "dft", "known_error": "In our r²SCAN tests, work functions were 0.2 eV too low on average and up to 0.7 (37 faces of 16 crystals), and five elements' mean surface energies within 21% of measurement; compounds' are untested."}, "notes": ["The surface stress is rough: in our test on one face of a metal, it went from 0.8 to 1.9 N/m with the mesh and the thickness.", "The cut leaves half of one plane on each side, and a face that ends in a whole plane can have very different values.", "The cut breaks 18.5 Sr–In (3.49 to 3.53 Å), 7.7 Sr–Sr (4.01 to 4.14 Å) and 6.2 Sr–Zn (3.41 Å) bonds per nm², for the two new faces together.", "The slab's two sides end in the same planes, but their atoms may lie differently, so its energy and stress are their means, and any pair of numbers has one for each.", "The slab is bare and stoichiometric. A learned potential (PET-OMat) chose its cut and starting positions, from which r²SCAN relaxed it, with its middle held. A reconstruction may have been missed, and no other thickness was tried."], "values": {"mean_surface_energy_J_per_m2": 0.84, "work_function_eV": [2.6, 2.77], "mean_tensile_surface_stress_averaged_over_directions_N_per_m": 0.4, "outer_atoms_move_out_from_slab_middle_A": [{"Sr": -0.16}, {"Sr": -0.21}]}, "structure": {"cell": {"a": 4.012, "c": 16.161}, "sites": [["Sr", "2g", 0, 0, 0.1174], ["Sr", "2g", 0, 0, 0.3737], ["Zn", "1c", 0.5, 0.5, 0], ["In", "1d", 0.5, 0.5, 0.5], ["In", "2h", 0.5, 0.5, 0.2469]], "relaxed_in": "r²SCAN", "starting_structure": "a calculated one from the Alexandria database", "slab": {"atoms": 24, "thickness_A": 12.0, "surface_cell": {"a": 4.01, "b": 16.16, "gamma": 90.0}}}, "ground_state": {"method": "r²SCAN", "program": "dft", "energy_above_hull_meV_per_atom": 34, "magnetic_order": "none"}, "notes_on_the_results": {"notes": ["Another cut of this face gives 0.81 J/m², as the mean of its two sides.", "Another cut of this face gives 0.83 J/m²."]}, "run_times": {"this_property": ["The learned potential PET-OMat, first guess at the structure, which DFT may not use (8 atoms): 8 s on 4 vCPUs (AMD EPYC).", "The learned potential PET-OMat, screening and relaxations of candidate slabs, 3 runs (at most 112 atoms): from 31 s (1 face) to 3.5 min (15 faces) on 16 vCPUs, summing to 4.9 min.", "r²SCAN relaxation in a fixed cell, 5 runs (cell with vacuum): from 14 s (16 atoms, 45 k-points, 5 steps) to 67 s (24 atoms, 27 k-points, 5 steps) on 16 vCPUs, summing to 3.6 min.", "r²SCAN relaxation in a fixed cell (8 atoms, 81 k-points, cell with vacuum, 4 steps): 54 s on 4 vCPUs (Intel Xeon).", "r²SCAN single point, 9 runs: from 13 s (16 atoms, 98 k-points, cell with vacuum) to 2.9 min (24 atoms, 56 k-points, cell with vacuum) on 16 vCPUs, summing to 6.8 min.", "r²SCAN single point (8 atoms, 196 k-points, cell with vacuum): 54 s on 4 vCPUs (Intel Xeon).", "Together these used 4.2 vCPU-hours.", "These runs were for 6 cuts of its faces together."]}}